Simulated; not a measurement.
{"formula": "HfI3", "space_group": "P6_3/mcm", "property": "plasma frequency and Fermi velocity", "method": {"name": "r²SCAN+rVV10", "program": "The DFT code and BoltzTraP2 26.3.1", "known_error": "In our tests on 28 metals, its plasma frequencies missed the measured ones by 13% in the median and were mostly too high, most of all in the magnets Fe and FeSn, at 1.7 and 2.6 times the measured."}, "notes": ["BoltzTraP2 interpolated the bands from 15086 irreducible k-points. The sums over the Fermi surface are at 300 K, without spin–orbit coupling. The plasma frequency is Drude's, unscreened. All electrons are taken to have one mean free path λ, which isn't calculated. Correlations that make electrons heavier are left out."], "caution": "Some of these results are doubtful; see the notes after them.", "values": {"plasma_frequency_eV": 2.31, "rms_fermi_velocity_1e5_m_per_s": 4.84, "resistivity_times_mean_free_path_1e-16_ohm_m2": 58.7, "lowest_plasma_frequency_eV": 0.88, "highest_plasma_frequency_eV": 3.81, "resistivity_times_mean_free_path_along_best_axis_1e-16_ohm_m2": 27.8, "resistivity_times_mean_free_path_along_worst_axis_1e-16_ohm_m2": 132}, "structure": {"cell": {"a": 7.306, "c": 6.419}, "sites": [["Hf", "2b", 0, 0, 0], ["I", "6g", 0.328, 0, 0.25]], "relaxed_in": "r²SCAN+rVV10", "starting_structure": "a calculated one from the Materials Project"}, "ground_state": {"method": "r²SCAN+rVV10", "program": "dft", "energy_above_hull_meV_per_atom": 0, "magnetic_order": "none"}, "notes_on_the_results": {"notes": ["The plasma frequency is 0.88 eV in the ab plane and 3.81 along c, with a root mean square of 2.31. On their own k-mesh, these sums have 0.32 states per eV and atom at the Fermi level.", "The resistivity times λ is 132 × 10⁻¹⁶ Ω m² in the ab plane and 27.8 along c, with a harmonic mean of 58.7.", "These figures aren't quite converged: between the two densest k-meshes that were used, the lowest, the middle and the highest plasma frequency differ by 0.00, 0.00 and 0.14 eV, and their root mean square by 3%.", "Its free electrons move almost only along one direction. Such a metal often opens a gap by a Peierls distortion, which needs a larger cell or less symmetry than the relaxation allows."]}, "run_times": {"this_property": ["r²SCAN+rVV10 single point with band energies (8 atoms, 6×6×6 k-mesh, bands at 40 k-points): 26 s on 4 vCPUs (AMD EPYC).", "r²SCAN+rVV10 single point with band energies, 27 runs (8 atoms, 6×6×6 k-mesh): from 12 s (bands at 72 k-points) to 87 s (bands at 1,458 k-points) on 16 vCPUs (AMD EPYC), summing to 21 min.", "BoltzTraP2, band interpolation and Boltzmann transport, 6 runs (8 atoms): from 4 s (6 bands, 40 irreducible k-points) to 70 s (6 bands, 2,667 irreducible k-points) on 4 vCPUs (AMD EPYC), summing to 98 s.", "BoltzTraP2, band interpolation and Boltzmann transport, 2 runs (8 atoms, 6 bands): 7.5 min (7,290 irreducible k-points) and 38 min (15,086 irreducible k-points) on 32 vCPUs.", "Together these used 30 vCPU-hours."]}}